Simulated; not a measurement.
{"conductor": "Ir (fcc)", "boundary": "Σ9 (114)[1-10] symmetric tilt boundary", "disorientation_deg": 38.9, "guest": "Mo", "series": ["The resistance that guests add to the Σ9 (114)[1-10] symmetric tilt boundary of Ir (fcc)", "The resistance that Mo adds to conductors' grain boundaries"], "method": "Landauer transmission at zero bias between two semi-infinite perfect crystals, from plane-wave PAW DFT in our DFT code, in r²SCAN, PBEsol, LAK (the meta-GGA of Lebeda, Aschebrock and Kümmel) and PBEsol+SOC (with spin–orbit coupling), all on one structure. The junction's potential comes from a slab of 117 atoms, with about 15 Å or more of each crystal, k-points that span 38 Å or more, a Gaussian smearing of 0.1 eV and no search for lower electronic states. Each crystal's potential comes from a bulk run of its own. The plane waves fade out smoothly around 570 eV in r²SCAN, 330 eV in PBEsol, 570 eV in LAK and 330 eV in PBEsol+SOC. The conductance per area, G, is averaged over the electrons' energies at 300 K, with the atoms at rest, and is summed over 495 inequivalent k-points in r²SCAN, which the program refined. With G₁ and G₂ the perfect crystals' ballistic conductances, the specific resistance is 1/G − (1/G₁ + 1/G₂)/2, a formula that takes the arriving electrons' directions to be randomised. 1 fΩ m² is 10⁻¹⁵ Ω m². Those sizes and methods are of the cell with 3.19 guests per nm². The clean boundary has the same cutoffs, in its own repeat.", "structure_found_by": "The clean boundary is flat, ordered and at 0 K. 18,417 trials on interatomic potentials, ranked by the learned potential PET-MAD, proposed its forms. r²SCAN relaxed the best in a periodic bicrystal, whose boundaries are about 12 Å apart, and this is the lowest that ended soundly, or the simplest that ties with it. It was then set between two perfect crystals at r²SCAN's lattice, which were held at the offset of that bicrystal's grains, and r²SCAN relaxed the 23 Å between them again, in a slab with about 7 Å or more of each. At 0.8 guests per nm², a learned potential proposed the guest's sites, r²SCAN relaxed 7 of them, and the lowest sound one was taken. Each denser cell starts from that site in a smaller repeat, with no new search, so it needn't be the lowest form at its coverage, and whether it would form wasn't calculated. Every cell was relaxed as a bicrystal with guests at one of its two boundaries, whose grains could part and slide, and then between perfect crystals as the clean one was. The guests are an ordered array, and not a random one. The dilute guest had no moment over 0.1 μB, so no cell has spin.", "tests": "On 15 ordered grain boundaries in 11 conductors, 25 Å of each crystal in the slab changed the resistance by at most 0.5%. Relaxing a region about 10 Å thicker around each of those boundaries changed its resistance by at most 2%. As a second code, SIESTA with TBtrans repeated 200 of our smaller ordered boundaries in PBEsol, on the same structures and by the same formula. Of those, 95 had a guest, and 183 were drawn at random. It gave no result on 2 more. Our DFT code's whole resistance differed from SIESTA's by a median 1.3%, and by at most 20%. In seven null tests, in which the guest was the host's own atom in a shaken supercell, the resistance came within 1.5% of the clean boundary's, and our margin for a real change is twice that. Without the refined run, what the guests add in the main method moved by a median 0.2% of the clean boundary's resistance, and by at most 3%, in 51 cells of 19 cases. A null test at copper's coherent twin was then 3.6% off, so without that run the margin is 7% at a boundary that reflects under a tenth.", "lab_check": "We found no usable measurement of what a known amount of an impurity adds to a boundary's resistance. On elemental metals' clean boundaries this method missed its lab check, as in earlier studies, since real polycrystals resisted up to several times as much.", "doubts": ["Some of these results are doubtful; see the notes after them."], "the_dilute_site": {"about": "In r²SCAN, PBEsol and RPBE, on r²SCAN's structures, scaled to each method's lattice, at a fixed length and at 0 K. A negative energy favours the boundary over the guest's lowest site in the bulk. In 20 tests, twice the area moved such an energy by about 0.04 eV on average (3 to 6% of the mean size), and by 0.2 eV at most. The lab check above isn't of these energies.", "sort": "in place of Ir", "distance_from_the_boundary's_plane_A": 0.8, "segregation_energy_eV": {"r²SCAN": -0.34, "PBEsol": -0.41, "RPBE": -0.33}}, "by_coverage": [{"guests_per_nm2": 0.8, "guests'_spacing_along_their_rows_and_between_those_A": [10.9, 11.5], "doubts": ["Some of these results are doubtful; see the notes after them."], "results": {"r²SCAN": {"specific_resistance_fOhm_m2": 0.591, "conductance_per_fOhm_m2": 0.9253, "perfect_crystal's_ballistic_conductance_per_fOhm_m2": 2.04, "percent_of_channels_reflected": 54.7, "program's_estimate_of_the_k_sum's_error_in_the_conductance_percent": 0.7}, "PBEsol": {"specific_resistance_fOhm_m2": 0.584, "conductance_per_fOhm_m2": 0.9356, "perfect_crystal's_ballistic_conductance_per_fOhm_m2": 2.06, "percent_of_channels_reflected": 54.6, "program's_estimate_of_the_k_sum's_error_in_the_conductance_percent": 0.7}, "LAK": {"specific_resistance_fOhm_m2": 0.613, "conductance_per_fOhm_m2": 0.901, "perfect_crystal's_ballistic_conductance_per_fOhm_m2": 2.01, "percent_of_channels_reflected": 55.2, "program's_estimate_of_the_k_sum's_error_in_the_conductance_percent": 0.7}, "PBEsol+SOC": {"specific_resistance_fOhm_m2": 0.618, "conductance_per_fOhm_m2": 0.8829, "perfect_crystal's_ballistic_conductance_per_fOhm_m2": 1.94, "percent_of_channels_reflected": 54.6, "program's_estimate_of_the_k_sum's_error_in_the_conductance_percent": 0.8}}, "clean_boundary's_specific_resistance_fOhm_m2": {"r²SCAN": 0.55, "PBEsol": 0.543, "LAK": 0.57, "PBEsol+SOC": 0.584}, "added_resistance_fOhm_m2": {"r²SCAN": 0.041, "PBEsol": 0.041, "LAK": 0.043, "PBEsol+SOC": 0.034}, "added_as_percent_of_the_clean": {"r²SCAN": 8, "PBEsol": 7, "LAK": 8, "PBEsol+SOC": 6}, "agreement": "All 4 methods with a value have it raise the resistance, by 6% to 8%.", "in_r²SCAN": {"guest's_neighbours_within_1.25_times_its_shortest_bonds_A": {"Ir": [2.65, 2.67, 2.67, 2.7, 2.73, 2.73, 2.74, 2.74, 2.77, 2.77, 3.04, 3.04]}, "widening_over_the_clean_boundary_A": 0.0, "grains'_slide_from_the_start_A": 0.05, "largest_change_in_a_distance_under_3.5_A_from_the_start_A": 0.04, "guest's_Bader_charge_e": 1.23}, "notes_on_the_results": {"doubts": ["In r²SCAN and PBEsol and LAK and PBEsol+SOC this cell or the clean one lacks the second, refined self-consistent run, so their difference is less sure."]}}, {"guests_per_nm2": 3.19, "guests'_spacing_along_their_rows_and_between_those_A": [2.7, 11.5], "doubts": ["Some of these results are doubtful; see the notes after them."], "results": {"r²SCAN": {"specific_resistance_fOhm_m2": 0.698, "conductance_per_fOhm_m2": 0.8433, "perfect_crystal's_ballistic_conductance_per_fOhm_m2": 2.05, "percent_of_channels_reflected": 58.9, "program's_estimate_of_the_k_sum's_error_in_the_conductance_percent": 0.8}, "PBEsol": {"specific_resistance_fOhm_m2": 0.691, "conductance_per_fOhm_m2": 0.8508, "perfect_crystal's_ballistic_conductance_per_fOhm_m2": 2.06, "percent_of_channels_reflected": 58.8, "program's_estimate_of_the_k_sum's_error_in_the_conductance_percent": 0.8}, "LAK": {"specific_resistance_fOhm_m2": 0.724, "conductance_per_fOhm_m2": 0.8208, "perfect_crystal's_ballistic_conductance_per_fOhm_m2": 2.02, "percent_of_channels_reflected": 59.4, "program's_estimate_of_the_k_sum's_error_in_the_conductance_percent": 0.8}, "PBEsol+SOC": {"specific_resistance_fOhm_m2": 0.731, "conductance_per_fOhm_m2": 0.8041, "perfect_crystal's_ballistic_conductance_per_fOhm_m2": 1.95, "percent_of_channels_reflected": 58.7, "program's_estimate_of_the_k_sum's_error_in_the_conductance_percent": 0.7}}, "clean_boundary's_specific_resistance_fOhm_m2": {"r²SCAN": 0.55, "PBEsol": 0.543, "LAK": 0.57, "PBEsol+SOC": 0.584}, "added_resistance_fOhm_m2": {"r²SCAN": 0.148, "PBEsol": 0.148, "LAK": 0.154, "PBEsol+SOC": 0.146}, "added_as_percent_of_the_clean": {"r²SCAN": 27, "PBEsol": 27, "LAK": 27, "PBEsol+SOC": 25}, "agreement": "All 4 methods with a value have it raise the resistance, by 25% to 27%.", "in_r²SCAN": {"guest's_neighbours_within_1.25_times_its_shortest_bonds_A": {"Ir": [2.64, 2.67, 2.67, 2.71, 2.74, 2.74, 2.81, 2.81, 2.95, 2.95], "Mo": [2.72, 2.72]}, "widening_over_the_clean_boundary_A": 0.0, "grains'_slide_from_the_start_A": 0.11, "largest_change_in_a_distance_under_3.5_A_from_the_start_A": 0.15, "guest's_Bader_charge_e": 1.07}, "notes_on_the_results": {"doubts": ["In r²SCAN and PBEsol and LAK and PBEsol+SOC this cell or the clean one lacks the second, refined self-consistent run, so their difference is less sure."]}}], "the_boundary": {"about": "In r²SCAN, for the clean boundary in the periodic bicrystal. A bond joins atoms within 3.28 Å. An atom is disturbed if its neighbours lie, as a root mean square, over a tenth of the shortest bond from their places in either grain.", "lattice_constants_A": [3.845, 3.845, 3.845], "energy_J_m2": 1.63, "excess_volume_A3_per_A2": 0.31, "repeat's_area_A2": 31.4, "the_boundary's_plane_is": "no mirror or glide plane", "disturbed_atoms_per_nm2": 38.3, "net_bonds_missing_per_nm2": 19.1, "shortest_distances_A": {"bicrystal": {"Ir–Ir": 2.56}, "bulk": {"Ir–Ir": 2.72}}}, "structure_at_3.19_guests_per_nm2": {"guest's_place_among_the_atoms_between_counted_from_0": 23, "repeat_in_the_plane_A": [[2.7188, 0.0, 0.0], [0.0, 11.5349, 0.0]], "lower_crystal": {"fills_the_heights_below_A": 0.014, "vectors_A": [[-2.7188, 0.0, 0.0], [0.0, -11.5349, 0.0], [1.3594, -4.4858, 0.4531]], "atoms_A": [["Ir", 2.04, 1.371, 5.678]]}, "atoms_between_A": [["Ir", 2.04, 9.063, 0.251], ["Ir", 0.68, 4.578, 0.695], ["Ir", 2.04, 0.086, 1.154], ["Ir", 0.68, 7.145, 1.61], ["Ir", 2.04, 2.649, 2.036], ["Ir", 0.68, 9.71, 2.528], ["Ir", 2.04, 5.212, 2.952], ["Ir", 0.68, 0.727, 3.411], ["Ir", 2.04, 7.791, 3.878], ["Ir", 0.68, 3.279, 4.291], ["Ir", 2.04, 10.361, 4.83], ["Ir", 0.68, 5.862, 5.209], ["Ir", 2.04, 1.355, 5.679], ["Ir", 0.68, 8.438, 6.123], ["Ir", 2.04, 3.92, 6.516], ["Ir", 0.68, 10.98, 7.142], ["Ir", 2.04, 6.541, 7.482], ["Ir", 0.68, 1.985, 7.933], ["Ir", 2.04, 9.08, 8.517], ["Ir", 0.68, 4.581, 8.669], ["Ir", 2.04, 0.072, 9.48], ["Ir", 0.68, 7.148, 9.752], ["Ir", 2.04, 2.773, 10.059], ["Mo", 0.68, 9.557, 10.842], ["Ir", 0.681, 4.995, 11.207], ["Ir", 2.04, 7.27, 12.106], ["Ir", 0.68, 2.029, 12.148], ["Ir", 2.04, 11.276, 12.361], ["Ir", 2.04, 4.386, 13.315], ["Ir", 0.68, 9.187, 13.529], ["Ir", 2.04, 1.967, 14.362], ["Ir", 0.68, 6.474, 14.467], ["Ir", 2.04, 10.955, 15.066], ["Ir", 0.68, 3.906, 15.58], ["Ir", 2.04, 8.354, 15.867], ["Ir", 0.68, 1.292, 16.501], ["Ir", 2.04, 5.83, 16.828], ["Ir", 0.68, 10.27, 17.297], ["Ir", 2.04, 3.244, 17.83], ["Ir", 0.68, 7.741, 18.186], ["Ir", 2.04, 0.663, 18.727], ["Ir", 0.68, 5.179, 19.113], ["Ir", 2.04, 9.649, 19.569], ["Ir", 0.68, 2.594, 20.065], ["Ir", 2.04, 7.092, 20.467], ["Ir", 0.68, 0.024, 20.966], ["Ir", 2.04, 4.526, 21.394], ["Ir", 0.68, 9.002, 21.85], ["Ir", 2.04, 1.953, 22.313], ["Ir", 0.68, 6.445, 22.744], ["Ir", 2.04, 10.921, 23.218]], "upper_crystal": {"fills_the_heights_above_A": 23.439, "vectors_A": [[2.7188, 0.0, 0.0], [0.0, 11.5349, 0.0], [-1.3594, 4.4858, 0.4531]], "atoms_A": [["Ir", 0.68, 10.283, 17.322]]}}, "notes_on_the_results": {"doubts": ["Few or none of the search's random starts led straight to this form, so a lower one may well exist."]}, "run_times": ["r²SCAN relaxation between two leads, in our DFT code (81 atoms): 20 s on one H200.", "r²SCAN relaxation of a bicrystal and its third vector, in our DFT code, 2 runs (200 atoms): 287 to 495 s each on 32 vCPUs (AMD EPYC).", "r²SCAN relaxation between two leads, in our DFT code, in which at least one calculation stopped for want of memory: 560 s on 32 vCPUs (AMD EPYC).", "r²SCAN relaxation between two leads, in our DFT code (324 atoms): 96 s on one H100.", "r²SCAN transmission in our DFT code (468 atoms): 2,953 s on one H100.", "PBEsol transmission in our DFT code (468 atoms): 817 s on one H100.", "LAK transmission in our DFT code (468 atoms): 2,700 s on one H100.", "transmission in our DFT code, with no result as it ran out of memory: 493 s on one H100.", "PBEsol+SOC transmission in our DFT code, in which at least one calculation stopped for want of memory: 3 s on 32 vCPUs (AMD EPYC).", "PBEsol+SOC transmission in our DFT code, 3 runs (117 to 468 atoms): 280 to 12,269 s each on one H100.", "r²SCAN transmission in our DFT code, 2 runs (117 atoms): 1,259 to 1,799 s each on 32 vCPUs (AMD EPYC, Intel Xeon).", "PBEsol transmission in our DFT code, 2 runs (117 atoms): 1,603 to 1,664 s each on 32 vCPUs (AMD EPYC, Intel Xeon).", "LAK transmission in our DFT code, 2 runs (117 atoms): 1,202 to 1,402 s each on 32 vCPUs (AMD EPYC, AMD EPYC 9755).", "r²SCAN relaxation of a bicrystal and its third vector, in our DFT code, 2 runs (50 atoms): 103 to 148 s each on 16 vCPUs (AMD EPYC, Intel Xeon).", "r²SCAN relaxation between two leads, in our DFT code (81 atoms): 275 s on 32 vCPUs (AMD EPYC)."]}